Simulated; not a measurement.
{"material": "amorphous SiO₂/largely crystalline HfO₂ with an oxide layer of 50% Cs and 50% Te", "family": "dipole layers between amorphous silica and largely crystalline hafnia", "design": {"dopant": "Te", "codopant": "Cs", "share": 50}, "added_cations_1e14_per_cm2": {"Cs": 3.63, "Te": 3.63}, "method": "Learned potentials made this structure. NEP89 quenched the two films, and PET-MAD relaxed them, and then, with every mass set to 25 u, melted the middle of the stack at 5000 K, held it at 3200 K for 4.5 ps, cooled it to 1400 K in 9 ps and then to 100 K, and relaxed it. r²SCAN at 500 eV (PAW, Γ point, dipole correction) then relaxed it for up to 12 steps, towards 0.12 eV/Å. Atoms tagged 0 stayed where the potentials put them, and those tagged 2 moved as one body. The undoped stacks' and crystalline oxides' values were calculated beforehand in the DFT code, with the same PAW files. A threshold shift is the vacuum step of a blank, which is the same stack with a layer of HfO₂, less this stack's.", "check_against_measurements": "This method missed its check: for six elements, differences between mean shifts were 0.32 V off, where 0.25 was allowed and predicting no change gives 0.44. That supports a large change's direction, and not its size. The other quantities are unchecked. No measured shift was compared for Cs. No measured shift was compared for Te.", "limits": "There is no silicon channel, gate metal or fixed charge, and the layer was put at the interface by hand. The potentials have no explicit long-range electrostatics. PET-MAD's energies favour large dipoles more than r²SCAN's do, so it probably exaggerates differences between layers. The slab's free faces can set its gap. The melt's height is fixed by an assumed volume for each oxide, which the added thickness mostly repeats.", "note": "This is one small glass. Its step scatters from glass to glass by 0.6 to 1.2 V, depending on the layer, so only the mean of many is a prediction. A state's shares are as the DFT code divides it among the atoms, and another division would give other shares.", "zero_of_the_shifts": "The blank only adds HfO₂ to HfO₂, which should shift nothing, yet its vacuum step lies 0.26 ± 0.05 V from that of the stack with no layer, for an unknown cause. So the zero of these shifts is unsure by about that much, and those from the blank were mostly more negative than the measured ones.", "threshold_shift_of_all_cells_V": {"mean": -1.445, "standard_error": 0.093, "cells": 127, "mean_from_the_stack_with_no_layer": -1.183}, "r2SCAN": {"vacuum_step_hafnia_less_silica_eV": 0.069, "slab_gap_eV": 3.18, "highest_filled_state_shares": {"O": 0.95, "Si": 0.0, "Hf": 0.05, "Te": 0.0, "Cs": 0.0}, "lowest_empty_state_shares": {"O": 0.43, "Si": 0.03, "Hf": 0.02, "Te": 0.46, "Cs": 0.06}, "threshold_shift_V": -1.714, "largest_force_left_eV_per_angstrom": 0.073, "dopants": {"Cs": {"effective_coordination_number": 7.29, "oxygen_bond_angstrom": 3.128, "share_of_its_oxygens_on_Si": 0.36, "share_of_its_oxygens_on_Hf": 0.61}, "Te": {"effective_coordination_number": 2.96, "oxygen_bond_angstrom": 1.865, "share_of_its_oxygens_on_Si": 0.17, "share_of_its_oxygens_on_Hf": 0.67}}, "Si_O_Si_bridges": 47, "oxygens_on_one_Si": 3, "O_O_bonds": 0}, "structure_from_the_learned_potentials": {"cell_angstrom": [10.5, 10.5, 30.0], "elements": "O O O O O O Si Si Si O O O Si O Si Si Si Si O O O O O Si O O O Si O O Si O O O Si O O O Si O O Si O O O O O Si Si O Si O O O O O Si O O Si O Si O Si Si Si O O Si O O O O Hf Hf O Hf Hf O O Hf O O O Hf O O O O O O O Hf O Hf O O O O O Hf Hf O O O Hf Hf Hf O Hf O Hf O O O Hf O Hf O O O O O Hf O O O O O Hf O O Hf O Hf O O O Hf O O Hf Hf O Te O O O O O O Cs Te O Te Cs O Cs Te O O Cs", "tags": "110011000000110100011000011101011011011011000001000010111000010101010111122221121222212121222121212221222112111121121212212111122212111111112212111111111111111111", "positions_angstrom": [[0.13, 5.53, 12.251], [3.208, 5.58, 10.703], [2.245, 6.961, 5.82], [9.739, 0.756, 5.033], [1.068, 1.25, 11.046], [7.407, 9.983, 9.755], [4.377, 3.445, 6.601], [8.325, 4.834, 6.382], [2.793, 5.748, 6.748], [3.972, 4.904, 5.969], [1.731, 2.239, 8.671], [9.006, 8.667, 5.361], [5.456, 0.775, 11.99], [4.536, 9.77, 12.436], [6.05, 4.673, 8.609], [8.149, 0.207, 11.056], [5.438, 9.182, 6.437], [8.047, 7.608, 6.158], [8.058, 1.578, 6.804], [2.999, 3.052, 10.696], [3.821, 8.024, 10.366], [2.16, 9.079, 7.57], [0.265, 2.458, 6.61], [9.608, 6.411, 8.392], [4.755, 3.789, 8.161], [7.025, 3.87, 9.599], [3.374, 7.518, 12.912], [0.666, 10.194, 11.082], [3.973, 8.956, 5.762], [8.51, 4.065, 11.619], [6.451, 1.424, 6.682], [8.51, 1.715, 10.54], [2.68, 3.767, 13.095], [10.213, 9.863, 7.24], [9.87, 4.781, 11.04], [0.404, 3.728, 10.398], [1.187, 9.284, 5.163], [5.485, 6.021, 9.376], [4.195, 3.198, 13.606], [9.506, 5.06, 7.494], [9.457, 5.946, 9.946], [3.403, 4.286, 11.668], [5.422, 9.258, 8.081], [1.712, 4.614, 7.22], [3.032, 2.526, 6.487], [6.487, 8.022, 6.031], [5.645, 2.652, 5.97], [3.926, 6.56, 9.598], [9.346, 2.083, 5.944], [3.34, 6.514, 8.061], [2.411, 8.58, 6.035], [6.914, 4.845, 7.228], [7.018, 0.069, 12.245], [8.411, 7.38, 7.767], [0.594, 9.533, 9.641], [9.584, 10.057, 11.581], [1.537, 2.562, 10.23], [0.404, 7.352, 8.164], [8.251, 6.157, 5.444], [1.647, 2.975, 7.242], [6.047, 0.08, 5.878], [3.426, 8.77, 11.815], [5.942, 1.275, 8.214], [7.502, 2.97, 10.852], [10.173, 9.781, 5.619], [5.925, 10.436, 9.133], [8.738, 3.546, 5.46], [5.029, 0.396, 10.391], [0.667, 8.96, 8.184], [6.269, 2.298, 11.581], [1.871, 9.372, 11.836], [4.595, 1.651, 13.195], [9.454, 5.938, 17.503], [2.054, 4.406, 23.434], [9.051, 4.399, 23.441], [0.302, 0.264, 23.143], [0.307, 6.989, 24.536], [1.891, 5.309, 19.608], [5.107, 5.408, 17.658], [7.305, 5.514, 23.156], [3.543, 4.618, 16.713], [7.305, 0.265, 23.15], [5.556, 5.845, 24.967], [0.286, 2.986, 22.952], [3.803, 1.736, 24.536], [8.879, 9.389, 21.248], [2.052, 0.596, 24.953], [5.307, 1.799, 20.472], [5.55, 3.034, 24.92], [0.396, 1.098, 19.425], [2.062, 8.289, 24.899], [3.821, 8.238, 22.947], [0.298, 1.737, 24.535], [7.427, 9.455, 19.075], [3.812, 6.991, 24.535], [1.917, 3.237, 16.686], [9.058, 8.286, 24.913], [6.999, 3.879, 19.186], [2.058, 5.849, 24.959], [2.045, 3.036, 24.902], [5.557, 9.651, 23.431], [9.26, 10.306, 19.496], [9.054, 0.591, 24.96], [3.806, 0.265, 23.141], [5.562, 8.287, 24.91], [7.04, 8.472, 20.797], [3.926, 0.07, 20.272], [5.556, 4.4, 23.443], [7.58, 6.823, 19.368], [3.846, 3.259, 20.774], [1.878, 4.075, 21.28], [5.872, 5.504, 19.514], [5.548, 0.591, 24.958], [8.704, 1.552, 20.49], [2.549, 9.519, 21.297], [7.301, 1.737, 24.543], [9.92, 8.465, 18.611], [9.053, 9.65, 23.433], [3.354, 3.498, 18.737], [9.06, 5.844, 24.964], [3.811, 2.986, 22.954], [8.804, 0.372, 17.413], [3.809, 5.513, 23.151], [2.015, 1.868, 18.343], [4.467, 3.512, 15.168], [5.649, 4.244, 21.325], [0.251, 5.091, 15.05], [9.044, 3.034, 24.918], [7.299, 2.984, 22.958], [2.055, 9.655, 23.427], [1.896, 5.64, 17.599], [0.303, 5.512, 23.15], [3.565, 7.644, 20.926], [3.458, 0.576, 18.321], [0.019, 2.727, 20.797], [9.021, 3.959, 21.29], [2.589, 1.7, 20.507], [5.638, 7.002, 20.944], [0.27, 4.455, 16.967], [3.814, 5.517, 20.128], [0.301, 8.236, 22.95], [7.309, 6.991, 24.542], [7.185, 2.833, 20.826], [7.311, 8.235, 22.952], [4.293, 7.638, 14.626], [9.526, 2.892, 16.481], [1.724, 7.049, 20.346], [3.342, 6.186, 15.375], [4.108, 8.703, 19.406], [0.479, 3.768, 19.06], [1.031, 0.736, 16.768], [6.02, 1.53, 17.313], [0.356, 6.552, 13.871], [5.567, 9.704, 21.343], [9.852, 1.073, 16.052], [7.147, 7.392, 11.67], [9.168, 7.197, 14.067], [7.472, 4.605, 14.722], [8.483, 7.55, 17.833], [4.864, 4.255, 12.441], [5.895, 6.9, 14.234], [2.095, 8.569, 17.432]]}, "structure_after_r2SCAN": {"cell_angstrom": [10.5, 10.5, 30.0], "elements": "O O O O O O Si Si Si O O O Si O Si Si Si Si O O O O O Si O O O Si O O Si O O O Si O O O Si O O Si O O O O O Si Si O Si O O O O O Si O O Si O Si O Si Si Si O O Si O O O O Hf Hf O Hf Hf O O Hf O O O Hf O O O O O O O Hf O Hf O O O O O Hf Hf O O O Hf Hf Hf O Hf O Hf O O O Hf O Hf O O O O O Hf O O O O O Hf O O Hf O Hf O O O Hf O O Hf Hf O Te O O O O O O Cs Te O Te Cs O Cs Te O O Cs", "tags": "110011000000110100011000011101011011011011000001000010111000010101010111122221121222212121222121212221222112111121121212212111122212111111112212111111111111111111", "positions_angstrom": [[0.169, 5.612, 12.141], [3.191, 5.584, 10.679], [2.245, 6.961, 5.82], [9.739, 0.756, 5.033], [1.051, 1.254, 11.043], [7.412, 9.99, 9.736], [4.377, 3.445, 6.601], [8.325, 4.834, 6.382], [2.793, 5.748, 6.748], [3.972, 4.904, 5.969], [1.731, 2.239, 8.671], [9.006, 8.667, 5.361], [5.434, 0.741, 11.95], [4.546, 9.731, 12.392], [6.05, 4.673, 8.609], [8.143, 0.206, 11.046], [5.438, 9.182, 6.437], [8.047, 7.608, 6.158], [8.058, 1.578, 6.804], [2.985, 3.059, 10.644], [3.802, 8.024, 10.343], [2.16, 9.079, 7.57], [0.265, 2.458, 6.61], [9.608, 6.411, 8.392], [4.755, 3.789, 8.161], [7.025, 3.862, 9.59], [3.334, 7.504, 12.881], [0.655, 10.196, 11.079], [3.973, 8.956, 5.762], [8.509, 4.068, 11.615], [6.451, 1.424, 6.682], [8.509, 1.716, 10.541], [2.616, 3.726, 13.021], [10.213, 9.863, 7.24], [9.858, 4.789, 11.022], [0.379, 3.725, 10.372], [1.187, 9.284, 5.163], [5.482, 6.019, 9.373], [4.114, 3.126, 13.523], [9.506, 5.06, 7.494], [9.417, 5.941, 9.926], [3.366, 4.284, 11.629], [5.422, 9.258, 8.081], [1.712, 4.614, 7.22], [3.032, 2.526, 6.487], [6.487, 8.022, 6.031], [5.645, 2.652, 5.97], [3.926, 6.564, 9.592], [9.346, 2.083, 5.944], [3.34, 6.514, 8.061], [2.411, 8.58, 6.035], [6.914, 4.845, 7.228], [7.001, 0.057, 12.219], [8.411, 7.38, 7.767], [0.572, 9.541, 9.633], [9.575, 10.058, 11.577], [1.513, 2.565, 10.222], [0.404, 7.352, 8.164], [8.251, 6.157, 5.444], [1.647, 2.975, 7.242], [6.047, 0.08, 5.878], [3.409, 8.752, 11.803], [5.942, 1.275, 8.214], [7.501, 2.97, 10.854], [10.173, 9.781, 5.619], [5.928, 10.432, 9.122], [8.738, 3.546, 5.46], [5.012, 0.386, 10.359], [0.667, 8.96, 8.184], [6.266, 2.286, 11.569], [1.866, 9.381, 11.816], [4.52, 1.599, 13.087], [9.224, 5.708, 17.167], [1.864, 4.179, 23.082], [8.862, 4.173, 23.088], [0.113, 0.038, 22.79], [0.118, 6.763, 24.183], [1.668, 5.145, 19.355], [4.938, 5.323, 17.362], [7.116, 5.288, 22.803], [3.36, 4.442, 16.541], [7.116, 0.039, 22.797], [5.367, 5.619, 24.614], [0.097, 2.76, 22.599], [3.614, 1.51, 24.183], [8.704, 9.178, 20.892], [1.863, 0.37, 24.6], [5.132, 1.582, 20.13], [5.361, 2.807, 24.567], [0.223, 0.865, 19.065], [1.873, 8.063, 24.546], [3.632, 8.012, 22.595], [0.109, 1.511, 24.182], [7.228, 9.299, 18.739], [3.623, 6.765, 24.182], [1.724, 3.049, 16.375], [8.868, 8.06, 24.56], [6.821, 3.689, 18.837], [1.869, 5.623, 24.606], [1.856, 2.809, 24.549], [5.368, 9.424, 23.078], [9.075, 10.087, 19.149], [8.864, 0.365, 24.608], [3.617, 0.039, 22.788], [5.373, 8.061, 24.558], [6.864, 8.265, 20.448], [3.768, -0.145, 19.905], [5.367, 4.174, 23.091], [7.377, 6.639, 19.006], [3.665, 3.036, 20.439], [1.693, 3.844, 20.943], [5.694, 5.312, 19.204], [5.359, 0.364, 24.606], [8.504, 1.339, 20.094], [2.393, 9.314, 20.923], [7.112, 1.511, 24.19], [9.704, 8.206, 18.288], [8.864, 9.424, 23.081], [3.228, 3.28, 18.387], [8.871, 5.617, 24.612], [3.622, 2.76, 22.602], [8.708, 0.058, 16.996], [3.62, 5.287, 22.798], [1.853, 1.651, 18.002], [4.382, 3.359, 15.081], [5.457, 4.034, 20.965], [0.058, 4.854, 14.786], [8.855, 2.808, 24.566], [7.11, 2.758, 22.605], [1.866, 9.429, 23.075], [1.673, 5.445, 17.332], [0.114, 5.285, 22.797], [3.406, 7.451, 20.581], [3.293, 0.367, 17.949], [-0.175, 2.487, 20.459], [8.838, 3.727, 20.934], [2.419, 1.485, 20.133], [5.46, 6.791, 20.628], [0.074, 4.205, 16.716], [3.603, 5.33, 19.779], [0.112, 8.01, 22.597], [7.12, 6.765, 24.189], [7.005, 2.626, 20.468], [7.122, 8.009, 22.6], [4.192, 7.515, 14.626], [9.36, 2.623, 16.203], [1.523, 6.881, 20.061], [3.205, 6.015, 15.142], [3.942, 8.481, 19.028], [0.294, 3.545, 18.746], [0.914, 0.532, 16.398], [5.907, 1.186, 16.956], [0.263, 6.452, 13.866], [5.372, 9.468, 20.986], [9.741, 0.848, 15.688], [7.14, 7.382, 11.744], [9.074, 7.092, 14.004], [7.284, 4.513, 14.761], [8.289, 7.329, 17.471], [4.814, 4.217, 12.41], [5.817, 6.865, 14.213], [1.832, 8.374, 17.188]]}, "run_times": ["melt and quench of 2 cells with the learned potential PET-MAD, 64 runs (162 atoms): 2,031 to 5,428 s each on 4 vCPUs (AMD EPYC, Intel Xeon).", "r²SCAN relaxation, 127 runs (162 atoms): 138 to 1,164 s each on 16 vCPUs (AMD EPYC, Intel Xeon).", "HSE06 single point, 4 runs (162 atoms): 661 to 1,314 s each on 16 vCPUs (AMD EPYC, Intel Xeon)."]}